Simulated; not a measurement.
{"formula": "CaTiIr2Si", "space_group": "I-4m2", "property": "optical response and colour of a metal", "method": {"name": "r²SCAN", "program": "dft", "known_error": "In our tests on 21 metals, its reflectance near 633 nm missed the measured one by 4 percentage points in the median, but by 19 to 28 in copper, TiN and AuAl₂, and in an earlier test by 38 in VN."}, "notes": ["The spectrum is that of independent particles, without local fields or spin–orbit coupling. The free electrons' damping isn't calculated, but taken as 0.1 eV. The transitions between bands are smeared by 0.1 eV, and their lifetimes, which would smooth peaks and dips, are left out.", "A reflectance is a flat surface's at normal incidence, and the colour is that of its mirror reflection in daylight. They and ε are means over polarisations. The film is free-standing and has that mean ε, and the sunlight is AM1.5G. The sphere is far smaller than the wavelength, and a value for a range is a mean over photon energy. The dip is the lowest clear local minimum from 390 to 750 nm, and its place is only rough.", "The lowest plasmon is taken as the first energy at which ε₁ rises through zero with an ε₂ under 2, or under 5 if that zero is sharp. The strongest peak of energy loss can lie far higher. Over 8 eV ε₁ often grazes zero, so the plasmon can be many eV wide, and another zero could have counted. Its energy hasn't been tested against measurement."], "values": {"unscreened_plasma_energy_of_free_electrons_eV": 3.65, "least_unscreened_plasma_energy_over_polarisations_eV": 3.52, "polarisation_of_plasmon_and_onset": "none, as they are those of the mean ε", "lowest_plasmon_eV": 15.28, "interband_onset_eV": null, "reflectance_percent": {"450 nm": 49, "550 nm": 44, "633 nm": 37, "650 nm": 37}, "permittivity_at_633_nm": {"ε1": 6.1, "ε2": 10}, "dip_in_reflectance": {"wavelength_nm": 630, "reflectance_percent": 37}, "interband_ε2": {"0.5 eV": 34, "0.75 eV": 25, "1 eV": 20, "1.25 eV": 26, "1.5 eV": 19, "2 eV": 10, "3 eV": 19, "5 eV": 9.4}, "colour_CIELAB": {"L*": 71, "a*": -2, "b*": -7, "C*": 7}, "sunlight_absorbed_by_an_opaque_piece_percent": 49, "daylight_through_a_10_nm_film_percent": 31, "width_of_hyperbolic_range_eV": 0.0, "absorption_of_a_small_sphere_in_water_um2_per_um3": {"400 to 700 nm": 12, "700 to 1350 nm": 6.8}, "mean_interband_ε2_from_800_to_2500_nm": 24}, "structure": {"cell": {"a": 4.01, "c": 11.163}, "sites": [["Ca", "2a", 0, 0, 0], ["Ti", "2c", 0, 0.5, 0.25], ["Ir", "4e", 0, 0, 0.3814], ["Si", "2d", 0, 0.5, 0.75]], "relaxed_in": "r²SCAN", "starting_structure": "a calculated one from the Open Quantum Materials Database"}, "ground_state": {"method": "r²SCAN", "program": "dft", "energy_above_hull_meV_per_atom": 69, "magnetic_order": "none"}, "notes_on_the_results": {"notes": ["The free electrons' plasma energy is 3.65 eV (3.7 across c and 3.5 along c). The mean ε₁ first rises through zero at 0.95 eV, but with an ε₂ of 21 that is too damped to count as a plasmon. The lowest zero that is sharp, or has little loss, is the plasmon at 15.28 eV.", "Up to 8 eV, the mean ε₂ of the transitions between bands has a local peak of 22 at 2.8 eV. It is already over 1 at 0.3 eV, the lowest energy that is looked at, so no onset is given. A clear window, in which it stays under 1 just above the plasmon, is looked for only where the plasmon lies under 5 eV.", "At 633 nm, depending on the polarisation, it reflects 36% across c and 38% along c, a contrast of 2 points.", "Between 0.5 and 5 eV, a small sphere of it in water absorbs with its most prominent peak at 1.83 eV, where its cross-section for each volume is 14 μm² per μm³ and ε is 0.66 + 10i for the polarisation that absorbs most. By 5 eV that cross-section has risen further, to 49. The sphere's plasmon needs ε₁ near −3.5 and a small ε₂.", "From 4.66 eV to 5.25 eV, ε₁ is negative for one polarisation and positive for another, and that is the widest of several such stretches. But to count as hyperbolic it has to be larger in size than ε₂ in both, and no such range is 0.05 eV wide. Within that stretch it comes nearest at 4.92 eV, where ε is 1.4 + 9.0i across c and −1.5 + 8.5i along c."]}, "run_times": {"this_property": ["r²SCAN single point with independent-particle optics (5 atoms, 800 k-points, 400-point k-mesh for the optics, 79 bands, k·p interpolation between the k-points): 47 s on 4 vCPUs (AMD EPYC)."]}}